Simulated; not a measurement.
{"formula": "CsTcF5", "space_group": "Imma", "property": "relaxed structure and formation energy", "method": {"name": "r²SCAN", "program": "dft", "known_error": "On oxides and halides in our tests, it missed measured formation enthalpies by 0.07 eV per atom and volumes by 1% on average. Its competing phases and elements may have used any of our builds. Put on one zero, their energies agreed within 0.13 meV per atom in nine of ten, but about one magnetic run in fifty ended in another state."}, "notes": ["A learned potential took the relaxation's first steps, and DFT finished it. No distortion of lower symmetry was looked for, except any that an order of spins or orbitals brings, so the crystal may be unstable against one.", "The hull is built from a list of measured and predicted phases of these elements, in the same method. Most of those were relaxed by a learned potential and then loosely by DFT, which in a few left the potential's cell as it was.", "In our tests the cohesive energies of 22 transition metals missed by 0.4 eV per atom on average, and a compound carries its elements' errors in proportion.", "The density takes Tc's mass number as 98.", "A label such as F1 counts that element's sites, in the structure's order.", "The formation energy is relative to bcc Cs, hcp Tc and F₂ molecules.", "Technetium has no stable isotope, so this crystal is radioactive.", "r²SCAN can choose the wrong magnetic order, or give one to a crystal that really has none."], "caution": "Some of these results are doubtful; see the notes after them.", "values": {"formation_energy_eV_per_atom": -2.693, "energy_above_hull_meV_per_atom": 39, "cohesive_energy_eV_per_atom": 4.31, "band_gap_eV": 1.95, "gap_is_direct": false, "least_direct_gap_eV": 1.96, "density_g_per_cm3": 3.86, "volume_Å3_per_atom": 20.04, "magnetic_order": "antiferromagnetic", "kind_of_order_is_decided_in_this_method": true, "net_moment_μB_per_formula_unit": 0.0, "dimensions_of_bonding": 3, "is_polar": false, "nearest_neighbours_Å": {"Tc–F": 1.91, "Cs–F": 3.01}, "neighbours": {"Cs": "9 F (8 at 3.01 to 3.10 and 1 at 3.59 Å) [2 more F at 4.25 Å]", "Tc": "6 F (2 at 1.91, 2 at 1.92 and 2 at 2.01 Å) [TcF₆ octahedron]", "F1": "2 Tc at 2.01 Å (157° apart) and 1 Cs at 3.59 Å", "F2": "1 Tc at 1.92 Å and 2 Cs at 3.06 Å", "F3": "1 Tc at 1.91 Å and 2 Cs at 3.01 and 3.10 Å"}, "shortest_distances_of_other_pairs_Å": {"Tc–Tc": 3.93, "Cs–Cs": 3.95}, "lowest_mixture_of_other_formulas": [{"formula": "Cs2TcF6", "space_group": "P-3m1", "share_of_atoms": 0.643, "formation_energy_eV_per_atom": -2.886, "structure_is_from": "the Materials Project"}, {"formula": "TcF4", "space_group": "Fdd2", "share_of_atoms": 0.357, "formation_energy_eV_per_atom": -2.376, "structure_is_from": "our own calculations"}], "energy_above_that_mixture_meV_per_atom": 11}, "structure": {"cell": {"a": 7.868, "b": 8.494, "c": 8.394}, "sites": [["Cs", "4e", 0, 0.25, 0.7259], ["Tc", "4c", 0.25, 0.25, 0.25], ["F", "4e", 0, 0.25, 0.2979], ["F", "8g", 0.25, 0.0242, 0.25], ["F", "8i", 0.2112, 0.25, 0.0248]], "relaxed_in": "r²SCAN", "before_relaxation": {"source": "a calculated one from the Alexandria database", "space_group": "Imma", "cell": {"a": 7.961, "b": 8.595, "c": 8.505}, "sites": [["Cs", "4e", 0, 0.25, 0.7254], ["Tc", "4c", 0.25, 0.25, 0.25], ["F", "4e", 0, 0.25, 0.3061], ["F", "8g", 0.25, 0.0238, 0.25], ["F", "8i", 0.2073, 0.25, 0.0253]]}}, "notes_on_the_results": {"notes": ["Through its 6 F, Tc shares corners with 2 Tc (Tc–F–Tc 157°). That count leaves out Cs.", "The crystal lies 39 meV per atom above another structure of this formula, one built by analogy with a form of RbCrF₅, in space group Pmc2_1. That structure has a formation energy of −2.732 eV per atom and 18.6 Å³ per atom, and is listed with 28 atoms in its primitive cell. On its own mesh of k-points, that structure's gap is 2.6 eV in r²SCAN (a full calculation may find another magnetic order, and a gap that differs by about 1 eV).", "The band gap is indirect, from the zone-boundary point k = (0.5, 0, 0.5) to Γ. The least direct gap lies at Γ. Here k is in the reciprocal axes of the conventional cell.", "Without a U, the gap in r²SCAN of a compound with moments on an open d shell can be several times too narrow."]}, "run_times": {"relaxation_and_ground_state": ["The learned potential PET-MAD, first guess at the structure, which DFT may not use (14 atoms): 14 s on 4 vCPUs (AMD EPYC).", "r²SCAN single point, 6 runs: from 8 s (14 atoms, 32 k-points, light settings) to 18 s (28 atoms, 16 k-points, spin-polarised, light settings) on 4 vCPUs (Intel Xeon), summing to 84 s.", "r²SCAN single point, 5 runs (spin-polarised): from 8 s (28 atoms, 16 k-points, light settings) to 17 s (14 atoms, 192 k-points) on 16 vCPUs (Intel Xeon), summing to 60 s.", "r²SCAN relaxation, 2 runs (14 atoms, 32 k-points, spin-polarised, 6 steps): 11 to 15 s each on 16 vCPUs (Intel Xeon).", "r²SCAN single point with band energies, 2 runs (14 atoms, 192 k-points, spin-polarised): 16 s (bands at 32 k-points) and 32 s (bands at 76 k-points) on 16 vCPUs (Intel Xeon).", "Together these used 42 vCPU-minutes."]}}